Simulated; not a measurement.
{"formula": "Sr3ZrV2O9", "space_group": "C2", "property": "dielectric response", "method": {"name": "r²SCAN+U (U = 1 eV on V) finite displacements for the vibrations and the Born charges, by forces and Berry phases, and HSE06 perturbation theory for the electronic permittivity, at 0 K, in its magnetic order", "program": "dft", "known_error": "In our tests of this method on magnetic insulators in which HSE06 gave a value, most of them with a U, the electronic permittivity was typically 5% from the measured one (12 crystals, whose mean errors reached 10%), and the static one typically 7% (15, many measured at room temperature, whose mean errors reached 21%)."}, "notes": ["Perturbation theory here doesn't take r²SCAN with spin, so the electronic permittivity is HSE06's, on the same structure.", "The indices and the reflectance, at normal incidence, hold well below the gap and above the vibrations, and the polarisability is by Clausius and Mossotti's relation. A single permittivity is a mean over directions, and the single index and the reflectance follow from the mean electronic permittivity. The principal indices are listed lowest first, and the birefringence is their spread.", "Tensors have x along a and y in the plane of a and b, and a Born tensor is that of the atom at its site's listed position, with a row for each direction of the field. An element's sites are numbered in the structure's order.", "The listed frequencies are harmonic, at Γ and transverse, with each degenerate set given once. Stability away from Γ wasn't calculated.", "The static permittivity is for a cell that keeps its shape, so it leaves out any part from a piezoelectric strain.", "The remaining notes are on the crystal's structure and ground state.", "r²SCAN+U can choose the wrong magnetic order, or give one to a crystal that really has none.", "A U can give moments to a compound with one d electron that really has none, as it does the metal SrVO₃, and VO₂, whose ions really pair.", "With a U, an order of the d orbitals can distort a crystal far more than it really does."], "caution": "Some of these results are doubtful; see the notes after them.", "values": {"static_permittivity": 55.6, "electronic_permittivity": 4.97, "ionic_permittivity": 50.6, "refractive_index": 2.23, "principal_refractive_indices": [2.208, 2.226, 2.25], "birefringence": 0.041, "reflectance_below_the_gap": 0.145, "electronic_polarisability_Å3_per_formula_unit": 25.2, "static_permittivity_tensor": [[57.2, 0, 11.6], [0, 57.6, 0], [11.6, 0, 52.0]], "electronic_permittivity_tensor": [[4.93, 0, 0.08], [0, 4.96, 0], [0.08, 0, 5.01]], "born_charges_e": [{"site": "Sr1", "mean": 2.51, "tensor": [[2.6, 0, -0.1], [0, 2.68, 0], [0.1, 0, 2.26]]}, {"site": "Sr2", "mean": 2.56, "tensor": [[2.49, 0.06, 0.09], [0.07, 2.49, -0.16], [-0.01, 0.13, 2.69]]}, {"site": "Zr", "mean": 6.78, "tensor": [[6.41, 0, 0.31], [0, 6.68, 0], [0.2, 0, 7.26]]}, {"site": "V", "mean": 5.99, "tensor": [[6.04, -0.59, 0.26], [-0.59, 6.01, -1.02], [0.31, -0.84, 5.94]]}, {"site": "O1", "mean": -2.78, "tensor": [[-4.23, 0, 1.64], [0, -1.63, 0], [1.28, 0, -2.48]]}, {"site": "O2", "mean": -2.94, "tensor": [[-2.3, -0.97, -0.92], [-0.93, -3.49, -1.46], [-0.86, -1.39, -3.02]]}, {"site": "O3", "mean": -3.25, "tensor": [[-2.53, 1.01, -0.93], [1.06, -3.81, 1.57], [-1.01, 1.66, -3.42]]}, {"site": "O4", "mean": -2.88, "tensor": [[-3.78, -0.05, 1.37], [0.04, -1.85, -0.08], [1.52, -0.02, -3.0]]}, {"site": "O5", "mean": -2.74, "tensor": [[-2.31, 0.9, -0.8], [0.91, -3.21, 1.25], [-0.74, 1.11, -2.71]]}], "infrared_active_frequencies_cm-1": [88, 96, 98, 98, 103, 109, 112, 114, 116, 119, 122, 128, 133, 140, 148, 213, 219, 262, 264, 265, 272, 316, 322, 336, 338, 350, 351, 390, 397, 401, 409, 447, 450, 523, 546, 552, 565, 585, 599, 602, 778, 843], "permittivity_that_each_adds": [7.74, 4.67, 1.42, 0.16, 0.21, 2.18, 2.87, 0.25, 1.8, 0.68, 1.92, 0.08, 3.4, 1.07, 1.63, 4.96, 3.99, 1.93, 0.96, 3.53, 0.53, 0.0, 0.92, 0.34, 0.44, 0.22, 0.37, 0.0, 0.01, 0.04, 0.05, 0.05, 0.0, 0.24, 0.53, 0.43, 0.36, 0.32, 0.03, 0.26, 0.02, 0.0], "other_optical_frequencies_cm-1": [], "highest_polar_longitudinal_frequency_cm-1": 843}, "structure": {"cell": {"a": 9.733, "b": 5.561, "c": 6.856, "beta": 90.95}, "sites": [["Sr", "2a", 0, 0, 0], ["Sr", "4c", 0.1658, 0.4996, 0.327], ["Zr", "2b", 0, 0.9988, 0.5], ["V", "4c", 0.1665, 0.4971, 0.8409], ["O", "2a", 0, 0.5125, 0], ["O", "4c", 0.0868, 0.2521, 0.6805], ["O", "4c", 0.0898, 0.7326, 0.6737], ["O", "4c", 0.1701, 0.9962, 0.3249], ["O", "4c", 0.2499, 0.2827, 0.0049]], "relaxed_in": "r²SCAN+U (U = 1 eV on V)", "starting_structure": "a calculated one from the Alexandria database"}, "ground_state": {"method": "r²SCAN+U", "program": "dft", "energy_above_hull_meV_per_atom": 20, "magnetic_order": "antiferromagnetic"}, "notes_on_the_results": {"notes": ["Of the 50.6 that the ions add to the mean permittivity, 7.74 comes from the vibration at 88 cm⁻¹ (kinetic energy 88% O), 4.96 from that at 213 cm⁻¹ (56% O, 23% Zr and 16% V) and 4.67 from that at 96 cm⁻¹ (77% Sr and 20% O). The polar vibrations' mean frequency, weighted by what each adds and taken over inverse squares, is 128 cm⁻¹.", "The lowest optical vibration's kinetic energy is 88% O, and the highest one's 96% O.", "Where the gap without exact exchange is narrow or closed, as it is here, HSE06's electronic permittivity can be far off.", "For comparison, the crystal was relaxed again and calculated wholly in PBEsol, with a U of 2.4 eV on V. Its volume there is 1.4% smaller. Its gap on the k-mesh is then 0.61 eV. That gives a mean electronic permittivity of 6.69 and no firm static one, with the lowest vibration at 72 cm⁻¹. That relaxation, and any run in PBEsol with phonons or Berry phases, count in this record's times, but not in its values.", "The remaining notes are on the crystal's structure and ground state.", "The crystal's relaxation began in space group P-3m1 with 15 atoms in the primitive cell, and didn't keep that symmetry."]}, "run_times": {"this_property": ["r²SCAN+U finite-difference Γ-point phonons with their ground state (30 atoms, 72 k-points, spin-polarised): 96 min on 16 vCPUs (Intel Xeon).", "r²SCAN+U single point with Berry-phase polarisation, 46 runs (30 atoms, 168 k-points, spin-polarised): 1.8 to 6.5 min each on 16 vCPUs, summing to 2.5 h.", "HSE06 single point (30 atoms, 24 k-points, spin-polarised): 11 min on 16 vCPUs (AMD EPYC).", "HSE06 DFPT permittivity and Born charges with their ground state (30 atoms, 24 k-points, further k-points of its own for the field's response, spin-polarised): 33 min on 32 vCPUs (Intel Xeon).", "PBEsol+U single point, 2 runs (30 atoms, 24 k-points, spin-polarised): 38 to 39 s each on 4 vCPUs (AMD EPYC).", "PBEsol+U single point, 2 runs (30 atoms, spin-polarised): 44 s (128 k-points) and 49 s (120 k-points) on 16 vCPUs (AMD EPYC).", "PBEsol+U search for the lowest filling of the orbitals (30 atoms, 8 k-points, spin-polarised, light settings): 1.9 min on 4 vCPUs (AMD EPYC).", "PBEsol+U relaxation (30 atoms, 48 k-points, spin-polarised, 7 steps): 45 s on 16 vCPUs (AMD EPYC).", "PBEsol+U single point with band energies, 3 runs (30 atoms, 120 k-points, spin-polarised): from 56 s (bands at 32 k-points) to 1.8 min (bands at 120 k-points) on 16 vCPUs (AMD EPYC), summing to 3.8 min.", "PBEsol+U DFPT Γ-point phonons, permittivity and Born charges with their ground state (30 atoms, 120 k-points, further k-points of its own for the field's response, spin-polarised): 65 min on 16 vCPUs (Intel Xeon).", "Together these used 106 vCPU-hours."]}}